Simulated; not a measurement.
{"formula": "Ba2RhIrO6", "space_group": "C2/m", "property": "relaxed structure and formation energy", "method": {"name": "r²SCAN", "program": "Our DFT code, and our DFT code for spin–orbit coupling, in r²SCAN's locally collinear form", "known_error": "On oxides and halides in our tests, it missed measured formation enthalpies by 0.07 eV per atom and volumes by 1% on average. Its competing phases and elements may have used any of our builds. Put on one zero, their energies agreed within 0.13 meV per atom in nine of ten, but about one magnetic run in fifty ended in another state."}, "notes": ["A learned potential took the relaxation's first steps, and DFT finished it. No distortion of lower symmetry was looked for, except any that an order of spins or orbitals brings, so the crystal may be unstable against one.", "The values with spin–orbit coupling rest on a further run, with no atom moved and the spins started along c. All the others leave it out. In our tests on six compounds, our DFT code and VASP differed by 0.01 eV per atom on average in the coupling's effect on the formation energy.", "The hull is built from a list of measured and predicted phases of these elements, in the same method. Most of those were relaxed by a learned potential and then loosely by DFT, which in a few left the potential's cell as it was.", "In our tests the cohesive energies of 22 transition metals missed by 0.4 eV per atom on average, and a compound carries its elements' errors in proportion.", "A label such as Ba1 counts that element's sites, in the structure's order.", "The formation energy is relative to bcc Ba, fcc Rh, fcc Ir and O₂ molecules.", "Our list of phases has no other structure of this formula, so none was compared.", "Its gap is called direct or indirect in the zone of the magnetic cell, which is twice as large as the crystal's primitive cell and folds its bands.", "Its two gaps alone don't show whether spin–orbit coupling has inverted the bands.", "The magnetic orders were compared without spin–orbit coupling, which is strong on Ir, and can change which is lowest.", "r²SCAN can choose the wrong magnetic order, or give one to a crystal that really has none."], "caution": "Some of these results are doubtful; see the notes after them.", "structure": {"cell": {"a": 9.932, "b": 5.782, "c": 10.352, "beta": 111.31}, "sites": [["Ba", "4i", 0.1275, 0, 0.3777], ["Ba", "4i", 0.2804, 0, 0.8577], ["Rh", "4i", 0.4155, 0, 0.2264], ["Ir", "2a", 0, 0, 0], ["Ir", "2d", 0, 0.5, 0.5], ["O", "4i", 0.2142, 0, 0.0783], ["O", "4i", 0.3844, 0, 0.619], ["O", "8j", 0.005, 0.2382, 0.8642], ["O", "8j", 0.1205, 0.2704, 0.6406]], "relaxed_in": "r²SCAN", "before_relaxation": {"source": "a calculated one from the Alexandria database", "space_group": "R-3m", "cell": {"a": 5.84, "c": 29.43}, "sites": [["Ba", "6c", 0, 0, 0.1228], ["Ba", "6c", 0, 0, 0.2877], ["Rh", "6c", 0, 0, 0.4091], ["Ir", "3a", 0, 0, 0], ["Ir", "3b", 0, 0, 0.5], ["O", "18h", 0.1524, 0.8476, 0.4548], ["O", "18h", 0.1573, 0.8427, 0.0404]]}}, "values": {"formation_energy_eV_per_atom": -1.848, "energy_above_hull_meV_per_atom": 3, "cohesive_energy_eV_per_atom": 5.22, "band_gap_eV": 0.07, "gap_is_direct": false, "least_direct_gap_eV": 0.13, "density_g_per_cm3": 7.98, "volume_Å3_per_atom": 13.85, "magnetic_order": "antiferromagnetic", "kind_of_order_is_decided_in_this_method": true, "net_moment_μB_per_formula_unit": 0.0, "formation_energy_with_spin_orbit_eV_per_atom": -1.863, "band_gap_with_spin_orbit_eV": 0.14, "dimensions_of_bonding": 3, "is_polar": false, "nearest_neighbours_Å": {"Ir–O": 1.97, "Rh–O": 2.03, "Ba–O": 2.6}, "neighbours": {"Ba1": "11 O at 2.74 to 3.16 Å [1 more O at 3.50 Å]", "Ba2": "12 O at 2.60 to 3.27 Å [distorted BaO₁₂ cuboctahedron]", "Rh": "6 O at 2.03 to 2.08 Å [RhO₆ octahedron, angles 80 to 98°]", "Ir1 and Ir2": "6 O at 1.97 to 2.01 Å [IrO₆ octahedron, angles 83 to 97°]", "O1": "1 Ir at 1.98 Å, 1 Rh at 2.03 Å (Ir–O–Rh 158°) and 3 Ba (1 at 2.60 and 2 at 2.96 Å)", "O2 and O4": "1 Ir at 1.97 to 2.01 Å, 1 Rh at 2.04 to 2.05 Å (Ir–O–Rh 82°) and 4 Ba at 2.72 to 3.16 Å", "O3": "1 Ir at 1.98 Å, 1 Rh at 2.08 Å (Ir–O–Rh 159°) and 4 Ba (2 at 2.68 to 2.74 and 2 at 3.08 to 3.27 Å)"}, "shortest_distances_of_other_pairs_Å": {"Rh–Ir": 2.65, "Ba–Rh": 3.42, "Ba–Ir": 3.45, "Ba–Ba": 3.9}, "lowest_mixture_of_other_formulas": [{"formula": "Ba9Rh8O24", "space_group": "R-3c", "share_of_atoms": 0.512, "formation_energy_eV_per_atom": -1.952, "structure_is_from": "the Materials Project"}, {"formula": "BaIrO3", "space_group": "Pnma", "share_of_atoms": 0.312, "formation_energy_eV_per_atom": -1.826, "structure_is_from": "our own calculations"}, {"formula": "Ba2Ir3O9", "space_group": "I23", "share_of_atoms": 0.175, "formation_energy_eV_per_atom": -1.595, "structure_is_from": "the Materials Project"}], "energy_above_that_mixture_meV_per_atom": 3}, "notes_on_the_results": {"notes": ["The crystal's relaxation began in space group R-3m with 20 atoms in the primitive cell, and didn't keep that symmetry.", "Through its 11 O, Ba1 shares faces with 7 Ba, 2 Rh and 3 Ir, edges with 1 Rh and 1 Ir, and corners with 8 Ba and 3 Rh. Through its 12 O, Ba2 shares faces with 7 Ba, 4 Rh and 3 Ir, and corners with 8 Ba and 3 Ir. Through its 6 O, Rh shares faces with 6 Ba and 1 Ir, an edge with 1 Ba, and corners with 3 Ba and 3 Ir. Through its 6 O, Ir1 shares faces with 6 Ba, edges with 2 Ba, and corners with 6 Rh. Through its 6 O, Ir2 shares faces with 6 Ba and 2 Rh, and corners with 6 Ba.", "The BaIrO₃ in the mixture lies 11 meV per atom below a measured form, which is in space group C2/m (COD 4124001).", "Against the structure on which the magnetic orders were first compared, the lowest one's relaxation strains the crystal by up to 2.4% and shifts atoms by up to 0.48 Å.", "Without a U, the gap in r²SCAN of a compound with moments on an open d shell can be several times too narrow.", "The two runs' gaps are 0.14 eV with the coupling and 0.07 eV without it. The gap with the coupling is given as it stands, so its difference from the ground state's own gap includes the change of PAW data. With the coupling, single spins ended up to 75° from their starting order and axis, so its changes include that.", "With spin–orbit coupling, Ir's spin density can point many ways within each atom, and r²SCAN has no unique form for that. The run with it takes the locally collinear form, which follows the spin's direction at each point. The gap and Ir's spin can depend strongly on that choice, and on the code. The projected form, which is our DFT code's default and takes only the spin along one axis, tends to give narrower gaps, and the multicollinear form wider ones. None is known to be the most accurate. We haven't tested this form's energies or densities of states against another code."]}, "run_times": {"relaxation_and_ground_state": ["The learned potential PET-MAD, first guess at the structure, which DFT may not use (20 atoms): 13 s on 4 vCPUs (Intel Xeon).", "Our DFT code, r²SCAN single point, 5 runs (20 atoms): from 13 s (64 k-points, light settings) to 26 s (32 k-points, spin-polarised) on 4 vCPUs, summing to 97 s.", "Our DFT code, r²SCAN single point, 13 runs (spin-polarised): from 9 s (20 atoms, 128 k-points, light settings) to 69 s (40 atoms, 196 k-points) on 16 vCPUs (AMD EPYC), summing to 6.3 min.", "Our DFT code, r²SCAN relaxation (20 atoms, 196 k-points, spin-polarised, 10 steps): 2.4 min on 16 vCPUs (AMD EPYC).", "Our DFT code, r²SCAN relaxation, 4 runs: from 9 s (20 atoms, 196 k-points, 5 steps) to 2.1 min (40 atoms, 80 k-points, spin-polarised, 14 steps) on 16 vCPUs (AMD EPYC), summing to 3.6 min.", "Our DFT code, r²SCAN single point with band energies, 3 runs (40 atoms, 196 k-points, spin-polarised): from 68 s (bands at 15 k-points) to 2.2 min (bands at 139 k-points) on 16 vCPUs (AMD EPYC), summing to 4.5 min.", "Our DFT code, r²SCAN single point with band energies (40 atoms, 54 k-points, bands at 14 k-points, spin-polarised): 57 s on 16 vCPUs (Intel Xeon).", "Our DFT code, r²SCAN+SOC single point with band energies (40 atoms, 54 k-points, bands at 14 k-points, with a search for the band edges over many further k-points): 22 min on 16 vCPUs (Intel Xeon).", "Together these used 11 vCPU-hours."]}}